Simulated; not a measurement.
{"formula": "Sc39N34", "space_group": "P-3m1", "property": "electric field gradients and quadrupole couplings", "method": {"name": "r²SCAN", "program": "dft", "known_error": "In our tests on 74 crystals, 83 quadrupole couplings of various elements lay typically 10% from the measured ones, and within 25% four times in five, though small ones can be far off."}, "notes": ["The gradients are for atoms at rest. Vzz is the tensor's principal value of largest size. A coupling is the size of eQVzz/h, for the isotope's tabulated quadrupole moment Q (Stone, IAEA, INDC(NDS)-0833, 2021). A site's number counts its element's sites in the structure's order."], "caution": "Some of these results are doubtful; see the notes after them.", "values": {"sites": {"Sc1": {"Vzz_1e21_V_per_m2": 0.06, "asymmetry": 0.0, "Vzz_axis": "along c", "isotope": "45Sc", "quadrupole_coupling_size_MHz": 0.313, "highest_NQR_line_MHz": 0.067}, "Sc2": {"Vzz_1e21_V_per_m2": 0.06, "asymmetry": 0.0, "Vzz_axis": "along c", "isotope": "45Sc", "quadrupole_coupling_size_MHz": 0.312, "highest_NQR_line_MHz": 0.067}, "Sc3": {"Vzz_1e21_V_per_m2": 0.06, "asymmetry": 0.0, "Vzz_axis": "along c", "isotope": "45Sc", "quadrupole_coupling_size_MHz": 0.32, "highest_NQR_line_MHz": 0.068}, "Sc4": {"Vzz_1e21_V_per_m2": 0.06, "asymmetry": 0.0, "Vzz_axis": "along c", "isotope": "45Sc", "quadrupole_coupling_size_MHz": 0.33, "highest_NQR_line_MHz": 0.071}, "Sc5": {"Vzz_1e21_V_per_m2": 0.11, "asymmetry": 0.0, "Vzz_axis": "along c", "isotope": "45Sc", "quadrupole_coupling_size_MHz": 0.573, "highest_NQR_line_MHz": 0.123}, "Sc6": {"Vzz_1e21_V_per_m2": 0.13, "asymmetry": 0.0, "Vzz_axis": "along c", "isotope": "45Sc", "quadrupole_coupling_size_MHz": 0.718, "highest_NQR_line_MHz": 0.154}, "Sc7": {"Vzz_1e21_V_per_m2": -0.38, "asymmetry": 0.0, "Vzz_axis": "along c", "isotope": "45Sc", "quadrupole_coupling_size_MHz": 2.0, "highest_NQR_line_MHz": 0.428}, "Sc8": {"Vzz_1e21_V_per_m2": 0.06, "asymmetry": 0.0, "Vzz_axis": "along c", "isotope": "45Sc", "quadrupole_coupling_size_MHz": 0.312, "highest_NQR_line_MHz": 0.067}, "Sc9": {"Vzz_1e21_V_per_m2": 0.06, "asymmetry": 0.0, "Vzz_axis": "along c", "isotope": "45Sc", "quadrupole_coupling_size_MHz": 0.313, "highest_NQR_line_MHz": 0.067}, "Sc10": {"Vzz_1e21_V_per_m2": 0.06, "asymmetry": 0.0, "Vzz_axis": "along c", "isotope": "45Sc", "quadrupole_coupling_size_MHz": 0.323, "highest_NQR_line_MHz": 0.069}, "Sc11": {"Vzz_1e21_V_per_m2": 0.07, "asymmetry": 0.0, "Vzz_axis": "along c", "isotope": "45Sc", "quadrupole_coupling_size_MHz": 0.347, "highest_NQR_line_MHz": 0.074}, "Sc12": {"Vzz_1e21_V_per_m2": 0.22, "asymmetry": 0.0, "Vzz_axis": "along c", "isotope": "45Sc", "quadrupole_coupling_size_MHz": 1.18, "highest_NQR_line_MHz": 0.253}, "Sc13": {"Vzz_1e21_V_per_m2": -0.26, "asymmetry": 0.0, "Vzz_axis": "along c", "isotope": "45Sc", "quadrupole_coupling_size_MHz": 1.41, "highest_NQR_line_MHz": 0.301}, "Sc14": {"Vzz_1e21_V_per_m2": -0.52, "asymmetry": 0.0, "Vzz_axis": "along c", "isotope": "45Sc", "quadrupole_coupling_size_MHz": 2.78, "highest_NQR_line_MHz": 0.595}, "Sc15": {"Vzz_1e21_V_per_m2": -0.03}, "Sc16": {"Vzz_1e21_V_per_m2": 0.44, "asymmetry": 0.0, "Vzz_axis": "along c", "isotope": "45Sc", "quadrupole_coupling_size_MHz": 2.34, "highest_NQR_line_MHz": 0.502}, "Sc17": {"Vzz_1e21_V_per_m2": 0.07, "asymmetry": 0.0, "Vzz_axis": "along c", "isotope": "45Sc", "quadrupole_coupling_size_MHz": 0.395, "highest_NQR_line_MHz": 0.085}, "Sc18": {"Vzz_1e21_V_per_m2": 0.06, "asymmetry": 0.0, "Vzz_axis": "along c", "isotope": "45Sc", "quadrupole_coupling_size_MHz": 0.327, "highest_NQR_line_MHz": 0.07}, "Sc19": {"Vzz_1e21_V_per_m2": 0.06, "asymmetry": 0.0, "Vzz_axis": "along c", "isotope": "45Sc", "quadrupole_coupling_size_MHz": 0.315, "highest_NQR_line_MHz": 0.067}, "Sc20": {"Vzz_1e21_V_per_m2": 0.06, "asymmetry": 0.0, "Vzz_axis": "along c", "isotope": "45Sc", "quadrupole_coupling_size_MHz": 0.312, "highest_NQR_line_MHz": 0.067}, "N1": {"Vzz_1e21_V_per_m2": -0.03}, "N2": {"Vzz_1e21_V_per_m2": -0.03}, "N3": {"Vzz_1e21_V_per_m2": -0.03}, "N4": {"Vzz_1e21_V_per_m2": 0.02}, "N5": {"Vzz_1e21_V_per_m2": 0.57, "asymmetry": 0.0, "isotope": "14N", "quadrupole_coupling_size_MHz": 0.283, "highest_NQR_line_MHz": 0.212}, "N6": {"Vzz_1e21_V_per_m2": 0.72, "asymmetry": 0.0, "isotope": "14N", "quadrupole_coupling_size_MHz": 0.357, "highest_NQR_line_MHz": 0.267}, "N7": {"Vzz_1e21_V_per_m2": -0.03}, "N8": {"Vzz_1e21_V_per_m2": -0.03}, "N9": {"Vzz_1e21_V_per_m2": -0.02}, "N10": {"Vzz_1e21_V_per_m2": 0.1, "asymmetry": 0.0, "isotope": "14N", "quadrupole_coupling_size_MHz": 0.047, "highest_NQR_line_MHz": 0.036}, "N11": {"Vzz_1e21_V_per_m2": 0.79, "asymmetry": 0.0, "isotope": "14N", "quadrupole_coupling_size_MHz": 0.389, "highest_NQR_line_MHz": 0.292}, "N12": {"Vzz_1e21_V_per_m2": 0.69, "asymmetry": 0.0, "isotope": "14N", "quadrupole_coupling_size_MHz": 0.342, "highest_NQR_line_MHz": 0.256}, "N13": {"Vzz_1e21_V_per_m2": 0.27, "asymmetry": 0.0, "isotope": "14N", "quadrupole_coupling_size_MHz": 0.131, "highest_NQR_line_MHz": 0.098}, "N14": {"Vzz_1e21_V_per_m2": -0.01}, "N15": {"Vzz_1e21_V_per_m2": -0.03}, "N16": {"Vzz_1e21_V_per_m2": -0.03}, "N17": {"Vzz_1e21_V_per_m2": -0.03}}}, "structure": {"cell": {"a": 3.19, "c": 101.97}, "sites": [["Sc", "1a", 0, 0, 0], ["Sc", "2c", 0, 0, 0.0763], ["Sc", "2c", 0, 0, 0.1526], ["Sc", "2c", 0, 0, 0.2288], ["Sc", "2c", 0, 0, 0.3049], ["Sc", "2c", 0, 0, 0.3842], ["Sc", "2c", 0, 0, 0.4618], ["Sc", "2d", "1/3", "2/3", 0.0254], ["Sc", "2d", "1/3", "2/3", 0.1017], ["Sc", "2d", "1/3", "2/3", 0.178], ["Sc", "2d", "1/3", "2/3", 0.2542], ["Sc", "2d", "1/3", "2/3", 0.33], ["Sc", "2d", "1/3", "2/3", 0.4086], ["Sc", "2d", "1/3", "2/3", 0.4858], ["Sc", "2d", "1/3", "2/3", 0.5669], ["Sc", "2d", "1/3", "2/3", 0.6449], ["Sc", "2d", "1/3", "2/3", 0.7204], ["Sc", "2d", "1/3", "2/3", 0.7966], ["Sc", "2d", "1/3", "2/3", 0.8729], ["Sc", "2d", "1/3", "2/3", 0.9491], ["N", "2c", 0, 0, 0.0382], ["N", "2c", 0, 0, 0.1145], ["N", "2c", 0, 0, 0.1908], ["N", "2c", 0, 0, 0.2672], ["N", "2c", 0, 0, 0.3442], ["N", "2c", 0, 0, 0.4218], ["N", "2d", "1/3", "2/3", 0.0636], ["N", "2d", "1/3", "2/3", 0.1399], ["N", "2d", "1/3", "2/3", 0.2163], ["N", "2d", "1/3", "2/3", 0.2927], ["N", "2d", "1/3", "2/3", 0.5262], ["N", "2d", "1/3", "2/3", 0.6046], ["N", "2d", "1/3", "2/3", 0.6817], ["N", "2d", "1/3", "2/3", 0.7583], ["N", "2d", "1/3", "2/3", 0.8346], ["N", "2d", "1/3", "2/3", 0.911], ["N", "2d", "1/3", "2/3", 0.9873]], "relaxed_in": "r²SCAN", "starting_structure": "a calculated one from the Materials Project"}, "ground_state": {"method": "r²SCAN", "program": "dft", "energy_above_hull_meV_per_atom": 17, "magnetic_order": "none"}, "notes_on_the_results": {"notes": ["At Sc6, a coarser mesh of k-points changes the gradient by 24%.", "At Sc16, a coarser mesh of k-points changes the gradient by 10%.", "At N1, N2, N3, N4, N5, N6, N7, N8, N9, N10, N11, N12, N13, N14, N15, N16 and N17, a coarser mesh of k-points may change the gradient by up to a quarter, or by 0.04 × 10²¹ V/m² where it is small.", "At Sc15 the asymmetry comes out as 0.00, with Vzz along c, and 45Sc's coupling and highest NQR line as 0.143 and 0.031 MHz. Only Vzz is given as a value, and it shows only that the gradient is near zero, since in a metal so small a one may be mostly the k-mesh's noise.", "At N1 the asymmetry comes out as 0.00, and 14N's coupling and highest NQR line as 0.015 and 0.011 MHz. Only Vzz is given as a value, and it shows only that the gradient is near zero, since in a metal so small a one may be mostly the k-mesh's noise.", "At N2 the asymmetry comes out as 0.00, and 14N's coupling and highest NQR line as 0.015 and 0.011 MHz. Only Vzz is given as a value, and it shows only that the gradient is near zero, since in a metal so small a one may be mostly the k-mesh's noise.", "At N3 the asymmetry comes out as 0.00, and 14N's coupling and highest NQR line as 0.013 and 0.01 MHz. Only Vzz is given as a value, and it shows only that the gradient is near zero, since in a metal so small a one may be mostly the k-mesh's noise.", "At N4 the asymmetry comes out as 0.00, and 14N's coupling and highest NQR line as 0.0087 and 0.0066 MHz. Only Vzz is given as a value, and it shows only that the gradient is near zero, since in a metal so small a one may be mostly the k-mesh's noise.", "At N7 the asymmetry comes out as 0.00, and 14N's coupling and highest NQR line as 0.015 and 0.011 MHz. Only Vzz is given as a value, and it shows only that the gradient is near zero, since in a metal so small a one may be mostly the k-mesh's noise.", "At N8 the asymmetry comes out as 0.00, and 14N's coupling and highest NQR line as 0.015 and 0.011 MHz. Only Vzz is given as a value, and it shows only that the gradient is near zero, since in a metal so small a one may be mostly the k-mesh's noise.", "At N9 the asymmetry comes out as 0.00, and 14N's coupling and highest NQR line as 0.011 and 0.009 MHz. Only Vzz is given as a value, and it shows only that the gradient is near zero, since in a metal so small a one may be mostly the k-mesh's noise.", "At N14 the asymmetry comes out as 0.00, and 14N's coupling and highest NQR line as 0.0062 and 0.0046 MHz. Only Vzz is given as a value, and it shows only that the gradient is near zero, since in a metal so small a one may be mostly the k-mesh's noise.", "At N15 the asymmetry comes out as 0.00, and 14N's coupling and highest NQR line as 0.014 and 0.011 MHz. Only Vzz is given as a value, and it shows only that the gradient is near zero, since in a metal so small a one may be mostly the k-mesh's noise.", "At N16 the asymmetry comes out as 0.00, and 14N's coupling and highest NQR line as 0.015 and 0.011 MHz. Only Vzz is given as a value, and it shows only that the gradient is near zero, since in a metal so small a one may be mostly the k-mesh's noise.", "At N17 the asymmetry comes out as 0.00, and 14N's coupling and highest NQR line as 0.015 and 0.011 MHz. Only Vzz is given as a value, and it shows only that the gradient is near zero, since in a metal so small a one may be mostly the k-mesh's noise."]}, "run_times": {"this_property": ["r²SCAN single point with electric field gradients, 2 runs (73 atoms): 45 s (169 k-points) and 3.0 min (256 k-points) on 16 vCPUs."]}}